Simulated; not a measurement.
{"formula": "ZrTe3", "space_group": "P2_1/m", "property": "Seebeck coefficient against doping and temperature", "of": {"carriers": "electrons"}, "method": {"name": "Boltzmann equation at a constant relaxation time, on r²SCAN's bands with spin–orbit coupling and without rVV10", "program": "The DFT code and BoltzTraP2 26.3.1", "known_error": "In our tests on six undoped semimetals at 300 K, it had the wrong sign in four, and missed the measured coefficients by 9 to 177 μV/K. In later tests with the DFT code on ScAs and WSi₂, whose bands overlap by over 1 eV, it had the right signs, and missed their small coefficients by up to 7 μV/K. Our only test on a doped crystal whose bands overlap by over 0.1 eV in r²SCAN was Cu₃SbSe₄, which is really a semiconductor, and there it missed measured coefficients by up to 340 μV/K. Our checks add no k-points between the lines that a note describes, so a value can occasionally be off by several times what they show, above all where many bands cross near an edge, as in a supercell."}, "notes": ["Each mass is that of one parabolic band with as many electrons and the same conductivity or Seebeck coefficient. Those are of the electrons alone, and count the undoped crystal's own among them.", "While one sign of carrier conducts, the coefficient depends on how the relaxation time changes with energy, and not on its length. The second set of values has scattering in proportion to the density of states, which in doped crystals missed measurements by more, nearly always falling short, and sometimes had the wrong sign. Among undoped semimetals it had the measured sign in CoSi, NbP, NbAs, TaAs and ScAs, but on r²SCAN's bands not in Fe₂VAl.", "Doping only moves the Fermi level in the static crystal's bands, which is crude at 10²¹ per cm³. Phonon drag and polarons are left out, and whether the crystal can be so doped or so heated isn't calculated."], "caution": "Some of these results are doubtful; see the notes after them.", "values": {"net_doping_per_cm3": [1e+18, 1e+19, 1e+20, 1e+21], "seebeck_coefficient_microvolt_per_K": {"300 K": [-19, -19, -18, -10], "600 K": [-35, -35, -33, -20], "900 K": [-45, -45, -44, -30]}, "seebeck_coefficient_with_scattering_by_density_of_states_microvolt_per_K": {"300 K": [-34, -34, -32, -13], "600 K": [-53, -53, -50, -31], "900 K": [-66, -66, -64, -46]}, "seebeck_coefficient_by_axis_microvolt_per_K": {"best conducting": {"300 K": [-23, -23, -22, -12], "600 K": [-45, -45, -43, -26], "900 K": [-61, -61, -59, -38]}, "second": {"300 K": [9, 9, 8, 9], "600 K": [24, 24, 23, 25], "900 K": [41, 41, 41, 44]}, "third": {"300 K": [-12, -12, -12, 0], "600 K": [-11, -11, -10, 5], "900 K": [-2, -2, -1, 10]}}, "conductivity_over_relaxation_time_1e18_per_ohm_m_s": {"300 K": [220, 220, 220, 270], "600 K": [220, 220, 220, 270], "900 K": [220, 220, 220, 270]}, "conductivity_over_relaxation_time_by_axis_1e18_per_ohm_m_s": {"best conducting": {"300 K": [550, 550, 570, 730], "600 K": [550, 550, 570, 720], "900 K": [550, 550, 560, 710]}, "second": {"300 K": [91, 91, 90, 81], "600 K": [93, 93, 92, 79], "900 K": [95, 95, 93, 78]}, "third": {"300 K": [9.8, 9.8, 9.9, 11], "600 K": [9.8, 9.8, 9.9, 10], "900 K": [9.8, 9.8, 9.9, 9.8]}}, "undoped_seebeck_coefficient_microvolt_per_K": {"300 K": -19, "600 K": -35, "900 K": -45}, "undoped_seebeck_coefficient_with_scattering_by_density_of_states_microvolt_per_K": {"300 K": -34, "600 K": -53, "900 K": -66}, "undoped_seebeck_coefficient_by_axis_microvolt_per_K": {"best conducting": {"300 K": -23, "600 K": -45, "900 K": -61}, "second": {"300 K": 9, "600 K": 24, "900 K": 41}, "third": {"300 K": -12, "600 K": -11, "900 K": -2}}, "undoped_conductivity_over_relaxation_time_1e18_per_ohm_m_s": {"300 K": 220, "600 K": 220, "900 K": 220}, "undoped_conductivity_over_relaxation_time_by_axis_1e18_per_ohm_m_s": {"best conducting": {"300 K": 550, "600 K": 550, "900 K": 550}, "second": {"300 K": 91, "600 K": 93, "900 K": 95}, "third": {"300 K": 9.8, "600 K": 9.8, "900 K": 9.8}}, "undoped_carriers_of_each_sign_per_cm3": {"300 K": 1.1e+21, "600 K": 1.2e+21, "900 K": 1.2e+21}, "fermi_level_above_the_conduction_band_bottom_eV": {"300 K": [0.27, 0.27, 0.28, 0.39], "600 K": [0.27, 0.27, 0.28, 0.39], "900 K": [0.28, 0.28, 0.29, 0.39]}, "conductivity_mass_in_electron_masses": {"300 K": [0.18, 0.18, 0.18, 0.21], "600 K": [0.19, 0.19, 0.19, 0.21], "900 K": [0.2, 0.2, 0.2, 0.22]}, "seebeck_mass_in_electron_masses": {"300 K": [0.92, 0.92, 0.88, 0.63], "600 K": [0.92, 0.92, 0.89, 0.66], "900 K": [0.87, 0.87, 0.85, 0.67]}, "highest_power_factor_over_relaxation_time_1e10_W_per_m_K2_s": {"300 K": 7.6, "600 K": 26, "900 K": 45}, "doping_at_that_power_factor_per_cm3": {"300 K": 1e+17, "600 K": 1e+17, "900 K": 1e+17}, "seebeck_coefficient_at_that_power_factor_microvolt_per_K": {"300 K": -19, "600 K": -35, "900 K": -45}, "overlap_of_these_bands_eV": 0.76}, "structure": {"cell": {"a": 5.902, "b": 3.944, "c": 10.241, "beta": 97.89}, "sites": [["Zr", "2e", 0.2104, 0.25, 0.3332], ["Te", "2e", 0.0706, 0.25, 0.83], ["Te", "2e", 0.5941, 0.25, 0.8366], ["Te", "2e", 0.7365, 0.25, 0.4466]], "relaxed_in": "r²SCAN+rVV10", "starting_structure": "a measured one from the Crystallography Open Database"}, "ground_state": {"method": "r²SCAN+rVV10", "program": "dft", "energy_above_hull_meV_per_atom": 0, "magnetic_order": "none"}, "notes_on_the_results": {"notes": ["The undoped crystal's own electrons and holes change the coefficient by 10 μV/K or more up to 10²¹ per cm³ at 300 K, up to 10²¹ at 600 K and up to 10²¹ at 900 K, and the second set's often at heavier doping and lower temperature too. Those values hang on the overlap, and on giving electrons and holes the same relaxation time. r²SCAN can close a real gap. HSE06 gives these bands no gap.", "The bands have an overlap of 0.76 eV, against an overlap of 0.74 eV without spin–orbit coupling. A narrow gap or an overlap can change much with the method, and these results with it.", "Within 0.3 eV of their bottom, the conduction bands have minima at a point near k = (0.47, 0.32, −0.22) (4 valleys). Here k is in the reciprocal axes of the conventional cell. Valleys with a barrier of under 15 meV between them count as one. Where two bands cross, the interpolation can make the crossing look like a valley.", "The sums count the calculated bands' states within 1.2 eV of the band edges, with BoltzTraP2's limit on the Fermi function's argument (fd._FD_XMAX) set to 60. For the second set, our script finds the mean squared velocity at each energy in bins of 0.005 meV, on up to eight randomly shifted k-meshes.", "BoltzTraP2 interpolated the bands from 1,245 k-points that symmetry leaves distinct, and misses further points in and around the overlap by about 11 meV. The crystal's lattice planes lie up to 10.1 Å apart, so each k-point near a band edge was put on a line of 12 across the zone, at right angles to those planes. As a check, the sums were repeated with lines of half as many, and with a Fourier series that is smoother from one line to the next, and on a coarser mesh of the interpolated bands, each time with other random shifts. That changes the given tables of Seebeck coefficients and conductivities by 2% or less, with a coefficient's size taken as at least 86 μV/K and at most 500.", "If the real crystal has a gap, even HSE06 may leave it too narrow or closed, since the structure was relaxed without one, which can move the bonds that set it.", "The undoped values hang on the overlap, and the coefficient above all on the assumption that electrons and holes have the same relaxation time.", "The values without an axis are for grains of all orientations side by side. In so low a symmetry the axes are the conductivity's principal ones, which are found anew at each doping and temperature. It can conduct under 5% as well along the third as it does at best, so the coefficient there is of little use, and a few carriers of the other sign can set it.", "The highest power factor is sought among the dopings of 10¹⁷ to 10²¹ per cm³ that give the coefficient the carriers' own sign, and leave the Fermi level within 0.5 eV of the overlap. At 300, 600 and 900 K it is still rising at one of those limits. At 300, 600 and 900 K its coefficient is under 100 μV/K in size, so the carriers' own conduction of heat would leave a poor thermoelectric."]}, "run_times": {"this_property": ["r²SCAN single point (8 atoms, 40 k-points): 9 s on 4 vCPUs (Intel Xeon 6975P-C).", "r²SCAN single point (8 atoms, 392 k-points): 9 s on 16 vCPUs (AMD EPYC).", "r²SCAN single point with band energies (8 atoms, 192 k-points, bands at 282 k-points): 12 s on 16 vCPUs (AMD EPYC).", "r²SCAN+SOC single point with band energies, 6 runs (8 atoms, 224 k-points): from 25 s (bands at 52 k-points) to 5.4 min (bands at 224 k-points) on 16 vCPUs, summing to 12 min.", "BoltzTraP2, band interpolation and Boltzmann transport, 4 runs (8 atoms, 11 bands): from 33 s to 1.8 min (both of those: 1,245 irreducible k-points) on 4 vCPUs (Intel Xeon), summing to 4.4 min.", "BoltzTraP2, band interpolation and search for valleys (8 atoms, 11 bands, 802 irreducible k-points): 24 s on 4 vCPUs (Intel Xeon).", "Together these used 3.5 vCPU-hours."]}}